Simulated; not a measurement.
{"formula": "Sr4MoO6", "space_group": "C2/c", "property": "dielectric response", "method": {"name": "r²SCAN+U (U = 2.7 eV on Mo) finite displacements for the vibrations and the Born charges, by forces and Berry phases, and HSE06 perturbation theory for the electronic permittivity, at 0 K, in its magnetic order", "program": "dft", "known_error": "In our tests of this method on magnetic insulators in which HSE06 gave a value, most of them with a U, the electronic permittivity was typically 5% from the measured one (12 crystals, whose mean errors reached 10%), and the static one typically 7% (15, many measured at room temperature, whose mean errors reached 21%), but no tested crystal had a moment on a 4d or 5d metal."}, "notes": ["Perturbation theory here doesn't take r²SCAN with spin, so the electronic permittivity is HSE06's, on the same structure.", "The indices and the reflectance, at normal incidence, hold well below the gap and above the vibrations, and the polarisability is by Clausius and Mossotti's relation. A single permittivity is a mean over directions, and the single index and the reflectance follow from the mean electronic permittivity. The principal indices are listed lowest first, and the birefringence is their spread.", "Tensors have x along a and y in the plane of a and b, and a Born tensor is that of the atom at its site's listed position, with a row for each direction of the field. An element's sites are numbered in the structure's order.", "The listed frequencies are harmonic, at Γ and transverse, with each degenerate set given once. Stability away from Γ wasn't calculated.", "The remaining notes are on the crystal's structure and ground state.", "The gap in r²SCAN+U may be too narrow, but a U on Mo or W can also open a gap in a crystal that is really a metal.", "r²SCAN+U can choose the wrong magnetic order, or give one to a crystal that really has none.", "With a U, an order of the d orbitals can distort a crystal far more than it really does."], "structure": {"cell": {"a": 9.763, "b": 9.765, "c": 7.01, "beta": 90.74}, "sites": [["Sr", "4e", 0, 0.1109, 0.25], ["Sr", "4e", 0, 0.745, 0.25], ["Sr", "8f", 0.1823, 0.4289, 0.3886], ["Mo", "4c", 0.25, 0.25, 0], ["O", "8f", 0.0735, 0.3547, 0.0588], ["O", "8f", 0.135, 0.0826, 0.9301], ["O", "8f", 0.2415, 0.3184, 0.7127]], "relaxed_in": "r²SCAN+U (U = 2.7 eV on Mo)", "starting_structure": "a calculated one from the Alexandria database"}, "values": {"static_permittivity": 16.7, "electronic_permittivity": 3.98, "ionic_permittivity": 12.7, "refractive_index": 2.0, "principal_refractive_indices": [1.949, 1.979, 2.059], "birefringence": 0.11, "reflectance_below_the_gap": 0.111, "electronic_polarisability_Å3_per_formula_unit": 19.9, "static_permittivity_tensor": [[17.0, 0, -1.1], [0, 17.9, 0], [-1.1, 0, 15.1]], "electronic_permittivity_tensor": [[4.11, 0, 0.2], [0, 3.92, 0], [0.2, 0, 3.93]], "born_charges_e": [{"site": "Sr1", "mean": 2.52, "tensor": [[2.87, 0, -0.29], [0, 2.41, 0], [-0.29, 0, 2.29]]}, {"site": "Sr2", "mean": 2.46, "tensor": [[3.15, 0, 0.96], [0, 1.74, 0], [0.88, 0, 2.47]]}, {"site": "Sr3", "mean": 2.53, "tensor": [[2.17, 0.13, -0.05], [0.19, 2.75, 0.37], [-0.01, 0.26, 2.66]]}, {"site": "Mo", "mean": 4.28, "tensor": [[4.68, 0.09, -0.13], [0.08, 4.52, 0.32], [-0.09, 0.37, 3.65]]}, {"site": "O1", "mean": -2.42, "tensor": [[-3.12, 0.66, 0.18], [0.64, -2.27, -0.14], [0.21, -0.24, -1.86]]}, {"site": "O2", "mean": -2.41, "tensor": [[-2.43, -0.64, -0.27], [-0.75, -2.87, -0.38], [-0.31, -0.41, -1.92]]}, {"site": "O3", "mean": -2.33, "tensor": [[-1.97, 0.02, -0.13], [0, -1.94, 0.49], [-0.15, 0.43, -3.08]]}], "infrared_active_frequencies_cm-1": [98, 100, 112, 114, 124, 132, 139, 152, 159, 170, 172, 182, 185, 203, 209, 261, 266, 294, 295, 304, 317, 350, 358, 362, 387, 388, 402, 402, 414, 433, 479, 489, 489], "permittivity_that_each_adds": [0.39, 0.59, 0.05, 0.11, 0.31, 0.25, 0.13, 0.02, 0.1, 1.31, 1.8, 0.96, 0.97, 0.0, 0.33, 1.7, 0.09, 0.25, 0.22, 0.02, 0.03, 0.33, 0.68, 0.0, 0.69, 0.23, 0.13, 0.51, 0.23, 0.01, 0.02, 0.11, 0.12], "other_optical_frequencies_cm-1": [77, 78, 108, 112, 114, 115, 145, 149, 164, 172, 177, 182, 215, 226, 246, 248, 275, 277, 333, 339, 358, 379, 392, 425, 452, 456, 488, 500, 598, 609], "highest_polar_longitudinal_frequency_cm-1": 593}, "ground_state": {"method": "r²SCAN+U", "program": "dft", "energy_above_hull_meV_per_atom": 27, "magnetic_order": "antiferromagnetic"}, "notes_on_the_results": {"notes": ["Of the 12.7 that the ions add to the mean permittivity, 1.80 comes from the vibration at 172 cm⁻¹ (kinetic energy 34% O, 33% Sr and 33% Mo), 1.70 from that at 261 cm⁻¹ (52% Sr, 34% O and 13% Mo) and 1.31 from that at 170 cm⁻¹ (53% Sr, 24% Mo and 23% O). The lowest vibration that adds 0.1 or more is at 98 cm⁻¹ (78% Sr and 16% Mo), and adds 0.39. The polar vibrations' mean frequency, weighted by what each adds and taken over inverse squares, is 182 cm⁻¹.", "The lowest optical vibration's kinetic energy is 88% Sr and 12% O, and the highest one's 100% O.", "The structure's symmetry forbids piezoelectricity.", "For comparison, the crystal was relaxed again and calculated wholly in PBEsol, with a U of 4.38 eV on Mo. Its volume there is 2.2% smaller. Its gap on the k-mesh is then 1.48 eV. That gives a mean electronic permittivity of 4.53 and a static one of 17.9, with the lowest vibration at 76 cm⁻¹. That relaxation, and any run in PBEsol with phonons or Berry phases, count in this record's times, but not in its values.", "The remaining notes are on the crystal's structure and ground state.", "The crystal's relaxation began in space group R-3c with 22 atoms in the primitive cell, and didn't keep that symmetry."]}, "run_times": {"this_property": ["r²SCAN+U finite-difference Γ-point phonons with their ground state (44 atoms, 24 k-points, spin-polarised): 29 min on 16 vCPUs (AMD EPYC).", "r²SCAN+U single point with Berry-phase polarisation, 34 runs (44 atoms, 36 k-points, spin-polarised): 24 s to 1.7 min each on 16 vCPUs (AMD EPYC), summing to 48 min.", "HSE06 single point (44 atoms, 8 k-points, spin-polarised): 16 min on 16 vCPUs (AMD EPYC).", "HSE06 DFPT permittivity and Born charges with their ground state (44 atoms, 8 k-points, spin-polarised): 54 min on 32 vCPUs (AMD EPYC).", "PBEsol+U single point, 3 runs (44 atoms, spin-polarised): from 11 s (16 k-points) to 39 s (60 k-points) on 16 vCPUs (AMD EPYC), summing to 64 s.", "PBEsol+U search for the lowest filling of the orbitals (44 atoms, 4 k-points, spin-polarised, light settings): 5.4 min on 4 vCPUs (AMD EPYC).", "PBEsol+U relaxation (44 atoms, 16 k-points, spin-polarised, 7 steps): 31 s on 16 vCPUs (AMD EPYC).", "PBEsol+U single point with band energies, 3 runs (44 atoms, 60 k-points, spin-polarised): from 32 s (bands at 10 k-points) to 79 s (bands at 69 k-points) on 16 vCPUs (AMD EPYC), summing to 2.8 min.", "PBEsol+U DFPT Γ-point phonons, permittivity and Born charges with their ground state (44 atoms, 24 k-points, further k-points of its own for the field's response, spin-polarised): 11 min on 16 vCPUs (AMD EPYC).", "Together these used 58 vCPU-hours."]}}